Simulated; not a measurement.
{"formula": "Se2S", "space_group": "C2", "property": "self-trapping of a carrier as a small polaron", "of": {"carrier": "hole"}, "method": {"name": "r²SCAN+rVV10 supercell at one k-point, searched from several distortions in PBEsol, with the carrier's self-interaction avoided by taking its energy from an orbital of the distorted, neutral cell and its forces from a run with a twentieth of it", "program": "VASP 6.6.1, with our DFT code for the permittivities", "known_error": "In 34 cases in oxides and halides, of which only three were free holes, it agreed with measurement on whether a carrier traps itself."}, "notes": ["A starting distortion around a single atom was calculated for Se and S.", "The remaining notes are on the crystal's structure and ground state.", "The gap in r²SCAN+rVV10 is typically 20 to 30% too narrow, by our tests."], "values": {"trapping_energy_eV": 0.0}, "structure": {"cell": {"a": 7.288, "b": 4.448, "c": 4.824, "beta": 90.69}, "sites": [["Se", "4c", 0.1148, 0, 0.3256], ["S", "2a", 0, 0.6933, 0]], "relaxed_in": "r²SCAN+rVV10", "starting_structure": "a calculated one from the Alexandria database"}, "ground_state": {"method": "r²SCAN+rVV10", "program": "our DFT code", "energy_above_hull_meV_per_atom": 35, "magnetic_order": "none"}, "notes_on_the_results": {"notes": ["The supercell has 48 atoms, and its images lie 11.5 Å apart. In that cell, at one mean-value k-point, away from Γ, VASP relaxed four starting distortions with PBEsol, in which none bound the hole, and then the likeliest of them with r²SCAN+rVV10. In r²SCAN+rVV10, at that k-point, the undistorted cell's highest filled orbital is 73% on Se and 27% on S, counting only what lies within spheres about the atoms.", "No self-trapped hole was found. From the likeliest starting structure it spread too far to count as localised in both functionals, even when the forces that it exerts on the atoms were artificially increased. So the trapping energy is given as 0. A large polaron, wider than the cell, isn't ruled out."]}, "run_times": {"this_property": ["Our DFT code, r²SCAN single point, 2 runs (3 atoms): 6 s (128 k-points) and 9 s (486 k-points) on 4 vCPUs (Intel Xeon).", "Our DFT code, r²SCAN single point with band energies, 3 runs (3 atoms, 128 k-points): from 6 s (bands at 27 k-points) to 11 s (bands at 215 k-points) on 4 vCPUs (Intel Xeon), summing to 24 s.", "Our DFT code, r²SCAN DFPT Γ-point phonons, permittivity and Born charges with their ground state (3 atoms, 180 k-points, further k-points of its own for the field's response): 17 s on 16 vCPUs (Intel Xeon)."]}}